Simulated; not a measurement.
{"formula": "Zr2Cr4Si5", "space_group": "Ibam", "property": "magnetic ground state among collinear orders", "method": {"name": "r²SCAN", "program": "dft", "known_error": "On metals of V to Ni other than oxides and halides in our tests, it told rightly whether a magnet has a net moment or is an antiferromagnet in 82 of 96, made strong magnets' net moments 14% too large on average, and gave moments to 13 of 22 that have no magnetic order. Its competing phases and elements may have used one too. Put on one zero, their energies agreed within 0.13 meV per atom in nine of ten, but about one magnetic run in fifty ended in another state."}, "notes": ["The moments are spins alone, and a site's is that within a sphere whose radius is about 0.4 of its atom's shortest bond.", "A label such as Cr1 counts that element's sites, in the structure's order.", "r²SCAN puts the magnetic metals Cr, Fe and Co too low in energy beside many of their compounds, so one that has been made can seem unstable, most of all where that element is among its competing phases.", "r²SCAN can give a metal moments that are too large, or that the real one lacks, and can choose the wrong order."], "caution": "Some of these results are doubtful; see the notes after them.", "structure": {"cell": {"a": 7.671, "b": 16.182, "c": 4.983}, "sites": [["Zr", "8j", 0.1226, 0.1416, 0], ["Cr", "8g", 0, 0.3098, 0.25], ["Cr", "8j", 0.2456, 0.4391, 0], ["Si", "4a", 0, 0, 0.25], ["Si", "8j", 0.0744, 0.5633, 0], ["Si", "8j", 0.2062, 0.7882, 0]], "relaxed_in": "r²SCAN", "starting_structure": "a measured one from the Crystallography Open Database"}, "values": {"magnetic_order": "antiferromagnetic", "kind_of_order_is_decided_in_this_method": true, "net_moment_μB_per_formula_unit": 0.0, "site_moments_μB": {"Zr": [0.09, -0.09], "Cr1": [1.86, -1.86], "Cr2": [1.81, -1.81]}, "list_of_orders": [{"order": "the ground state's order (spins opposed in all of the Cr1–Cr1 pairs at 2.48 Å, half of the Cr1–Cr2 pairs at 3.06 Å, all of the Cr2–Cr2 pairs at 4.15 Å, all of the Cr1–Cr1 pairs at 4.26 Å and none at 6.11 Å)", "energy_meV_per_magnetic_atom": -46}, {"order": "spins opposed in all of the Cr1–Cr1 pairs at 2.48 Å, half of the Cr1–Cr2 pairs at 3.06 Å, all of the Cr2–Cr2 pairs at 4.15 Å, all of the Cr1–Cr1 pairs at 4.26 Å and all at 6.11 Å", "energy_meV_per_magnetic_atom": -45}, {"order": "spins opposed in none of the Cr1–Cr1 pairs at 2.48 Å, none of the Cr1–Cr2 pairs at 3.06 Å, none of the Cr2–Cr2 pairs at 4.15 Å, half of the Cr1–Cr1 pairs at 4.26 Å and none at 6.11 Å (0.6 to 1.7 μB on Cr)", "energy_meV_per_magnetic_atom": -29}, {"order": "parallel spins (0.6 to 1.4 μB on Cr)", "energy_meV_per_magnetic_atom": 0}]}, "ground_state": {"method": "r²SCAN", "program": "dft", "energy_above_hull_meV_per_atom": 18}, "notes_on_the_results": {"notes": ["By their coarse meshes of k-points, the list's energies can be several meV off.", "Spins are opposed in all of the Cr1–Cr1 pairs at 2.49 Å and in half of the Cr1–Cr2 pairs at 3.08 Å.", "This is the lowest state found from 51 collinear starts. The list's distances and energies, per Cr, are from rougher runs with fewer k-points, on the structure relaxed from parallel spins. With the two compared states relaxed and with the full k-points, this state lies 63 meV per Cr below parallel spins. The list leaves out further states, from −27 up.", "In its magnetic order, a distortion shifts atoms by up to 0.03 Å, which is averaged out in the structure that is given."]}}